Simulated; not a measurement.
{"formula": "CaLa2Co9", "space_group": "R-3m", "property": "orbital make-up of the electronic states", "method": {"name": "r²SCAN, with Löwdin's projections of the states", "program": "our DFT code", "known_error": "In our tests on 61 crystals, our DFT code and VASP agreed within 0.05 eV on a centre and 1 point on a share nine times in ten, but another choice of orbitals often changes a share by 10 to 60% of itself, and typically moves a centre by 0.1 eV, or by 0.3 for an early metal's d and 0.7 for a metal's p."}, "notes": ["Our DFT code projects the states on free atoms' orbitals, made orthogonal by Löwdin's method, and our own script averages over energy, so counts and shares are approximate.", "A shell's centre is the mean energy of the middle 80% of its filled states, over all its element's atoms, and its marks are the means around their 10% and 90% points. Its count includes its share of the bonds, so a formally empty shell has one too.", "Energies are from the Fermi level, and states are counted down to −12 eV, or −17 for La 5d. A shell may have gaps between its marks, so its centre is a mean and needn't be a level. Weight in a distant band can pull a mark far out, and the centre too.", "Densities of states are of both spins, and are converged to about 5%, except beside narrow peaks and in dips. Those at the Fermi level are averaged over about 0.1 eV, so beside a steep edge they take in its tail.", "The rest of the states lies in shells that aren't named, such as most elements' outer s, or in no orbital, as between the atoms. Most metals' empty p shells aren't projected on, so their neighbours' counts and shares take in part of that weight.", "The empty d shell of Ca is projected on for the shares, and not for the counts.", "The d shells of Ca and La are wide enough to take in part of the neighbours' states, so their weight in the filled states and at the Fermi level can be too high.", "The f shell of La is empty in the free atom, so its count is mixed in from other states, and its weight in the filled states and at the Fermi level depends much on the projection.", "The remaining notes are on the crystal's structure and ground state.", "r²SCAN puts the magnetic metals Cr, Fe and Co too low in energy beside many of their compounds, so one that has been made can seem unstable, most of all where that element is among its competing phases.", "r²SCAN can give a metal moments that are too large, or that the real one lacks, and can choose the wrong order."], "structure": {"cell": {"a": 5.132, "c": 24.446}, "sites": [["Ca", "3a", 0, 0, 0], ["La", "6c", 0, 0, 0.1423], ["Co", "3b", 0, 0, 0.5], ["Co", "6c", 0, 0, 0.3273], ["Co", "18h", 0.156, 0.844, 0.4103]], "relaxed_in": "r²SCAN", "starting_structure": "a calculated one from the Alexandria database"}, "values": {"filled_shells": {"La 5d": {"electrons_per_atom": 2.7, "centre_eV": -2.42, "lower_mark_eV": -4.8, "upper_mark_eV": -0.6}, "La 4f": {"electrons_per_atom": 0.3, "centre_eV": -1.56, "lower_mark_eV": -3.4, "upper_mark_eV": -0.3}, "Co 3d": {"electrons_per_atom": 7.8, "centre_eV": -2.43, "lower_mark_eV": -4.2, "upper_mark_eV": -0.8}}, "states_at_the_fermi_level_per_eV_per_atom": 0.7, "mean_states_per_eV_per_atom_in_ranges_from_the_fermi_level": {"−1.5 to 0 eV": 1.09, "−0.3 to 0 eV": 0.82, "0 to 0.3 eV": 0.89, "0 to 1.5 eV": 1.02}, "shares_at_the_fermi_level_percent": {"Co 3d": 72, "La 5d": 10, "Ca 3d": 3, "La 4f": 2, "the rest": 14}, "states_at_the_fermi_level_per_eV_per_atom_of_its_element": {"Ca 3d": 0.22, "La 5d": 0.41, "La 4f": 0.07, "Co 3d": 0.67}}, "ground_state": {"method": "r²SCAN", "program": "our DFT code", "energy_above_hull_meV_per_atom": 109, "magnetic_order": "ferromagnetic"}, "notes_on_the_results": {"notes": ["Within 1.5 eV of the Fermi level the density of states, per eV and atom and averaged over about 0.1 eV, is highest (1.85) at the lower end of that range. Within 1.5 eV of the Fermi level it is lowest (0.70) at the Fermi level."]}, "run_times": {"this_property": ["Our DFT code, r²SCAN single point with density of states, 2 runs (12 atoms, 8×8×8 k-mesh, 15×15×15 k-mesh for the density of states, spin-polarised): 70 s to 2.8 min each on 16 vCPUs.", "Of these, the runs added for the analysis of the shells (methods run: r²SCAN) used 45 vCPU-minutes.", "Of these, the runs added for the analysis of the Fermi level (methods run: r²SCAN) used 19 vCPU-minutes.", "A calculation may also rest on runs that weren't added for it."]}}